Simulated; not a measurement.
{"formula": "YCu6Ga4", "space_group": "P-6m2", "property": "orbital make-up of the electronic states", "method": {"name": "r²SCAN, with Löwdin's projections of the states", "program": "our DFT code", "known_error": "In our tests on 61 crystals, our DFT code and VASP agreed within 0.05 eV on a centre and 1 point on a share nine times in ten, but another choice of orbitals often changes a share by 10 to 60% of itself, and typically moves a centre by 0.1 eV, or by 0.3 for an early metal's d and 0.7 for a metal's p."}, "notes": ["Our DFT code projects the states on free atoms' orbitals, made orthogonal by Löwdin's method, and our own script averages over energy, so counts and shares are approximate.", "A shell's centre is the mean energy of the middle 80% of its filled states, over all its element's atoms, and its marks are the means around their 10% and 90% points. Its count includes its share of the bonds, so a formally empty shell has one too.", "Energies are from the Fermi level, and states are counted down to −12 eV, or −17 for Y 4d, Ga 4s and Ga 4p. A shell may have gaps between its marks, so its centre is a mean and needn't be a level. Weight in a distant band can pull a mark far out, and the centre too.", "Densities of states are of both spins, and are converged to about 5%, except beside narrow peaks and in dips. Those at the Fermi level are averaged over about 0.1 eV, so beside a steep edge they take in its tail.", "The rest of the states lies in shells that aren't named, such as most elements' outer s, or in no orbital, as between the atoms. Most metals' empty p shells aren't projected on, so their neighbours' counts and shares take in part of that weight.", "The d shell of Y is wide enough to take in part of the neighbours' states, so its weight in the filled states and at the Fermi level can be too high."], "structure": {"cell": {"a": 6.838, "c": 3.975}, "sites": [["Y", "1a", 0, 0, 0], ["Cu", "3j", 0.5398, 0.4602, 0], ["Cu", "3k", 0.2093, 0.7907, 0.5], ["Ga", "1c", "1/3", "2/3", 0], ["Ga", "3k", 0.8045, 0.1955, 0.5]], "relaxed_in": "r²SCAN", "starting_structure": "a calculated one from the Alexandria database"}, "values": {"filled_shells": {"Y 4d": {"electrons_per_atom": 2.3, "centre_eV": -2.29, "lower_mark_eV": -6.7, "upper_mark_eV": -0.3}, "Cu 3d": {"electrons_per_atom": 9.7, "centre_eV": -3.41, "lower_mark_eV": -4.5, "upper_mark_eV": -2.5}, "Ga 4s": {"electrons_per_atom": 1.3, "centre_eV": -6.89, "lower_mark_eV": -9.8, "upper_mark_eV": -1.9}, "Ga 4p": {"electrons_per_atom": 2.6, "centre_eV": -3.42, "lower_mark_eV": -7.4, "upper_mark_eV": -0.6}}, "states_at_the_fermi_level_per_eV_per_atom": 0.31, "mean_states_per_eV_per_atom_in_ranges_from_the_fermi_level": {"−1.5 to 0 eV": 0.4, "−0.3 to 0 eV": 0.34, "0 to 0.3 eV": 0.28, "0 to 1.5 eV": 0.25}, "shares_at_the_fermi_level_percent": {"Ga 4p": 42, "Y 4d": 23, "Cu 3d": 18, "Ga 4s": 5, "the rest": 12}, "states_at_the_fermi_level_per_eV_per_atom_of_its_element": {"Y 4d": 0.79, "Cu 3d": 0.1, "Ga 4s": 0.046, "Ga 4p": 0.37}}, "ground_state": {"method": "r²SCAN", "program": "our DFT code", "energy_above_hull_meV_per_atom": 47, "magnetic_order": "none"}, "notes_on_the_results": {"notes": ["Within 1.5 eV of the Fermi level the density of states, per eV and atom and averaged over about 0.1 eV, is highest (0.46) at −0.40 eV. Within 1.5 eV of the Fermi level it is lowest (0.18) at +0.85 eV."]}, "run_times": {"this_property": ["Our DFT code, r²SCAN single point with density of states (11 atoms, 324 k-points, 2,057-point k-mesh for the density of states): 29 s on 16 vCPUs (AMD EPYC)."]}}